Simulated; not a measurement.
{"guest": "Ru", "face": "Al₃Ta(110)", "about": "Ru in place of Al, from the face inwards. That bears on whether it gathers at the face of a growing film of Al3Ta, or is buried in it. The face was cut from the crystal with a = 3.85, c = 8.55 Å, with Al outermost.", "method": "Plane-wave PAW DFT in VASP 6.6.1, with its usual datasets at 450 eV. rev-vdW-DF2 made the structures, from the proposals of the learned potential PET-MAD. RPBE, BEEF-vdW and r²SCAN+rVV10 are single points on those, with all lengths scaled to each one's own lattice. The face is an ideal one, in a small cell with no other defect, and energies are electronic unless they say otherwise. The slab is Al42Ta12, 10.8 Å thick with its lowest 18 atoms held, in a cell of 0.70 nm² by 24.4 Å. Its k-mesh is 3×3 for structures and 4×4 shifted for energies, which are extrapolated from a Gaussian smearing of 0.2 eV, and have a dipole correction. The slab's runs have no spin, and each state was tested for a magnet from one start in rev-vdW-DF2. Against rev-vdW-DF2's, lengths are +0.9% in RPBE, +0.2% in BEEF-vdW, -0.5% in r²SCAN+rVV10. The guest is counted from solid Ru, and the atom that it replaces from solid Al, which needn't be in equilibrium with this compound.", "search": "One Al atom was replaced in each of 4 of its planes, which belong to 2 unlike sublattices. Energies are compared within each. At each site, PET-MAD relaxed 32 starts up to 1.5 Å off the site, and DFT the lowest one or two that stayed within 2.4 Å of it and left the other atoms on theirs. Any structure in which whole planes of the film had slid was set aside, even if lower, since these values are for the unfaulted film. The guest may be lower between the atoms, on top of the face, or where a neighbour has filled the site, none of which is sought here, and nor is any barrier.", "known_errors": ["Our check against measurements, mostly quoted ones, had only lone atoms in pure metals, with no halogen and only two on a lattice site. It added the interstitials' zero-point energies. For the deepest H's energy against the enthalpy of solution in the bulk, in 14 cases (H), rev-vdW-DF2 was off by a mean 0.11 eV (24% of their mean size), and by 21% in the changes between them, which met our mark. The first figure is 42% in RPBE, 52% in BEEF-vdW and 23% in r²SCAN+rVV10. For the face's state against the deepest, beside the enthalpy of segregation, in 15 cases (C, S, Si and H), rev-vdW-DF2 was off by a mean 0.29 eV (23% of their mean size), and by 56% in the changes between them, which missed our mark. The first figure is 25% in RPBE, 25% in BEEF-vdW and 30% in r²SCAN+rVV10. Those on a lattice site were off by 0.70 eV (50%) and 0.75 eV (79%), against measurements that we had marked beforehand as weak.", "In random samples, the differences between a case's states and tops moved by a mean 0.01 eV (1% of their mean size) and at most 0.10 eV, in 174 cases, with two more k-points each way in rev-vdW-DF2. Lone atoms' formation energies then moved by a mean 0.01 eV (1% of their mean size) and at most 0.14 eV, in 171 cases. The Bader charges' grid wasn't tested.", "Our DFT code, a second code with its own datasets, differed on the energies between states and tops by a mean 0.02 eV (1% of their mean size) and at most 0.14 eV, in 122 cases, and in r²SCAN+rVV10 by a mean 0.02 eV (1% of their mean size) and at most 0.15 eV, in 122 cases. It didn't repeat the formation energies.", "On lattice sites, a larger slab moved those differences in rev-vdW-DF2 by a mean 0.11 eV (13% of their mean size) and at most 0.53 eV, in 18 cases, and the formation energies by a mean 0.09 eV (5% of their mean size) and at most 0.59 eV, in 20 cases.", "Between the atoms, a larger slab moved those differences in rev-vdW-DF2 by a mean 0.08 eV (4% of their mean size) and at most 0.37 eV, in 9 cases, and the formation energies by a mean 0.05 eV (4% of their mean size) and at most 0.20 eV, in 9 cases.", "With three times the starts, on the same potential, 1 of 119 states and 1 of 15 tops were new or over 0.05 eV lower."], "sites": [{"site_under_the_outermost_atoms_Å": 0.0, "sublattice": "A", "the_guest_lies": "in the site", "formation_energy_eV": {"rev-vdW-DF2": 1.06, "RPBE": 0.85, "BEEF-vdW": 0.88, "r²SCAN+rVV10": 1.14, "range": "0.29 eV, 30% of their mean size", "signs": "agree"}, "energy_over_that_at_5.3_Å_eV": {"rev-vdW-DF2": 0.32, "RPBE": 0.22, "BEEF-vdW": 0.19, "r²SCAN+rVV10": 0.25, "range": "0.13 eV, 53% of their mean size", "signs": "agree"}, "in_rev-vdW-DF2": {"move_off_the_site_Å": 0.1, "height_over_the_clean_face's_outermost_atoms_Å": -0.1, "nearest_neighbours_Å": {"Al": [2.49, 2.62, 2.62, 2.64, 2.64], "Ta": [2.74, 2.76]}, "bader_charge_e": -2.02, "largest_move_of_a_film_atom_Å": 0.13, "it_and_its_neighbours_Å": "Ru 0.00 0.00 -0.10; Al -0.01 0.01 -2.60; Al -0.02 -2.61 0.08; Al 0.00 2.62 0.08; Al -2.06 -1.35 -1.04; Al 2.06 1.36 -1.04; Ta 2.09 -1.35 -1.26; Ta -2.11 1.36 -1.26"}}, {"site_under_the_outermost_atoms_Å": 1.1, "sublattice": "B", "the_guest_lies": "in the site", "formation_energy_eV": {"rev-vdW-DF2": 0.57, "RPBE": 0.47, "BEEF-vdW": 0.49, "r²SCAN+rVV10": 0.65, "range": "0.18 eV, 33% of their mean size", "signs": "agree"}, "energy_over_that_at_4.0_Å_eV": {"rev-vdW-DF2": -0.64, "RPBE": -0.63, "BEEF-vdW": -0.66, "r²SCAN+rVV10": -0.69, "range": "0.06 eV, 9% of their mean size", "signs": "agree"}, "in_rev-vdW-DF2": {"move_off_the_site_Å": 0.13, "height_over_the_clean_face's_outermost_atoms_Å": -1.18, "nearest_neighbours_Å": {"Al": [2.65, 2.65, 2.65, 2.65, 2.88, 2.88, 2.89, 2.89], "Ta": [2.81, 2.81, 2.81]}, "bader_charge_e": -1.89, "largest_move_of_a_film_atom_Å": 0.15, "it_and_its_neighbours_Å": "Ru 0.00 0.00 -1.18; Al -2.00 -1.30 -0.01; Al -2.00 1.30 -0.01; Al 2.00 1.30 -0.01; Al 2.00 -1.30 -0.01; Ta 0.00 -2.81 -1.26; Ta 0.00 2.81 -1.26; Ta 0.00 0.00 -3.99; Al -2.09 -1.36 -2.63; Al -2.09 1.36 -2.63; Al 2.09 1.36 -2.63; Al 2.09 -1.36 -2.63"}}, {"site_under_the_outermost_atoms_Å": 4.0, "sublattice": "B", "the_guest_lies": "in the site", "formation_energy_eV": {"rev-vdW-DF2": 1.21, "RPBE": 1.11, "BEEF-vdW": 1.15, "r²SCAN+rVV10": 1.34, "range": "0.23 eV, 19% of their mean size", "signs": "agree"}, "in_rev-vdW-DF2": {"move_off_the_site_Å": 0.14, "height_over_the_clean_face's_outermost_atoms_Å": -3.82, "nearest_neighbours_Å": {"Ta": [2.63, 2.75, 2.75, 2.88], "Al": [2.75, 2.75, 2.75, 2.75, 2.89, 2.9, 2.9, 2.9]}, "bader_charge_e": -1.75, "largest_move_of_a_film_atom_Å": 0.07, "it_and_its_neighbours_Å": "Ru 0.00 0.00 -3.82; Ta 0.00 0.00 -1.19; Ta 0.00 2.74 -3.99; Ta 0.00 -2.74 -3.99; Al 2.09 1.34 -2.64; Al -2.09 1.34 -2.64; Al 2.09 -1.35 -2.65; Al -2.09 -1.35 -2.65; Ta 0.00 0.00 -6.70; Al 2.08 1.34 -5.32; Al -2.08 1.34 -5.32; Al 2.08 -1.34 -5.32; Al -2.08 -1.34 -5.32"}}, {"site_under_the_outermost_atoms_Å": 5.3, "sublattice": "A", "the_guest_lies": "in the site", "formation_energy_eV": {"rev-vdW-DF2": 0.74, "RPBE": 0.64, "BEEF-vdW": 0.69, "r²SCAN+rVV10": 0.9, "range": "0.26 eV, 35% of their mean size", "signs": "agree"}, "in_rev-vdW-DF2": {"move_off_the_site_Å": 0.03, "height_over_the_clean_face's_outermost_atoms_Å": -5.36, "nearest_neighbours_Å": {"Al": [2.65, 2.67, 2.67, 2.7, 2.73, 2.74, 2.77, 2.78], "Ta": [2.85, 2.86, 2.89, 2.91]}, "bader_charge_e": -2.18, "largest_move_of_a_film_atom_Å": 0.14, "it_and_its_neighbours_Å": "Ru 0.00 0.00 -5.36; Al -0.01 0.00 -2.72; Al -0.01 2.67 -5.33; Al -0.01 -2.67 -5.33; Al -0.01 0.00 -8.07; Al 1.99 -1.33 -6.68; Al -2.01 1.33 -6.68; Al 2.00 1.33 -3.99; Al -2.02 -1.33 -3.99; Ta 2.12 1.37 -6.68; Ta -2.14 -1.37 -6.68; Ta 2.13 -1.38 -3.97; Ta -2.15 1.38 -3.97"}}], "run_times": ["rev-vdW-DF2 single points on a crystal at several volumes in VASP, 3 runs (1 to 4 atoms): 364 to 444 s each on 16 vCPUs (AMD EPYC).", "RPBE single points on a crystal at several volumes in VASP, 3 runs (1 to 4 atoms): 19 to 73 s each on 16 vCPUs (AMD EPYC).", "BEEF-vdW single points on a crystal at several volumes in VASP, 3 runs (1 to 4 atoms): 347 to 571 s each on 16 vCPUs (AMD EPYC).", "r²SCAN+rVV10 single points on a crystal at several volumes in VASP, 3 runs (1 to 4 atoms): 100 to 232 s each on 16 vCPUs (AMD EPYC).", "a search with the learned potential PET-MAD, 5 runs (54 atoms): 42 to 51 s each on 16 vCPUs (AMD EPYC, Intel Xeon).", "rev-vdW-DF2 relaxation of a slab in VASP, with the learned potential PET-MAD choosing the steps, 7 runs (54 atoms): 335 to 962 s each on 16 vCPUs (AMD EPYC, Intel Xeon).", "rev-vdW-DF2 single point on a slab in VASP, with Bader's charges by critic2, 5 runs (54 atoms): 334 to 397 s each on 16 vCPUs (AMD EPYC, Intel Xeon).", "RPBE, BEEF-vdW and r²SCAN+rVV10 single points on a slab in VASP, 5 runs (54 atoms): 1,260 to 1,507 s each on 16 vCPUs (AMD EPYC, Intel Xeon).", "rev-vdW-DF2 test for spin in VASP, 5 runs (54 atoms): 815 to 1,330 s each on 16 vCPUs (AMD EPYC)."]}